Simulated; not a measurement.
{"formula": "KF", "space_group": "Fm-3m", "property": "an insulator's gap by GW with its levels iterated, and r²SCAN's screening held", "method": {"name": "evGW₀, starting from the crystal as relaxed in r²SCAN", "program": "VASP 6.6.1; our DFT code", "as_run": ["evGW₀, by VASP on top of our DFT code's G₀W₀, on the structure that r²SCAN relaxed in our DFT code, without spin–orbit coupling or phonons. The levels in G are iterated, while the orbitals and the screening stay r²SCAN's."], "by_quantity": ["band gap, least direct gap: evGW₀"], "in_general": "The quasiparticle levels are put back into the Green's function until they reproduce themselves, while the orbitals and the screening stay r²SCAN's. That suits s and p semiconductors, and fails where r²SCAN's bands are poor. Spin–orbit coupling and phonons are left out. On nine simple solids it missed measured gaps, with phonons' effect removed, by 0.1 eV on average and 0.4 at worst. Our DFT code calculates the first step and VASP the further cycles. Our own scripts extrapolate the first step in plane waves and k-points, add the cycles' change, and interpolate onto denser bands."}, "notes": ["evGW₀, by VASP on top of our DFT code's G₀W₀, on the structure that r²SCAN relaxed in our DFT code, without spin–orbit coupling or phonons. The levels in G are iterated, while the orbitals and the screening stay r²SCAN's.", "Convergence: the first step is our DFT code's, extrapolated in its k-mesh and basis. What the cycles add to it is VASP's, on 64 k-points with the screening cut off at 100 eV. The numerical error is about ±0.12 eV, its largest part from the first step's extrapolations."], "caution": "Some of these results are doubtful; see the notes after them.", "structure": {"cell": {"a": 5.318}, "sites": [["K", "4a", 0, 0, 0], ["F", "4b", 0.5, 0.5, 0.5]], "relaxed_in": "r²SCAN", "starting_structure": "a measured one from the Crystallography Open Database"}, "values": {"band_gap_by_evGW₀_in_eV": 11.23, "least_direct_gap_by_evGW₀_in_eV": 11.23}, "notes_on_the_results": {"notes": ["Band gap by evGW₀: 11.23 eV, direct, at Γ. Other k-points, in another valley or along a flat band, lie so near an edge in energy that whether the gap is direct is too close to tell.", "Between the two edge states r²SCAN gives a gap of 6.91 eV, one step of GW from it gives 10.66 and evGW₀ gives 11.23.", "One step keeps only the share Z of the correction, 0.80 at the top and 0.90 at the bottom, and iterating the levels restores part of the rest."], "on_the_method": {"caveats": ["The numerical error is about ±0.12 eV, its largest part from the first step's extrapolations."], "uncertainty_of_the_calculation": {"band gap": "0.12 eV"}}}, "run_times": {"this_calculation": ["Our DFT code, G₀W₀@r²SCAN quasiparticle energies with their ground state, 6 runs (2 atoms): from 2 s (2×2×2 k-mesh, 93 bands, 100 eV screening cutoff) to 93 s (2×2×2 k-mesh, 1,263 bands, 600 eV screening cutoff) on 4 vCPUs (Intel Xeon), summing to 2.2 min.", "Our DFT code, r²SCAN single point with band energies (2 atoms, 6×6×6 k-mesh, bands at 9 k-points): 1 s on 4 vCPUs (Intel Xeon)."]}}